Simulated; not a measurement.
{"formula": "Ba2RhPtN", "space_group": "P4/mmm", "property": "Bader charges", "method": {"name": "r²SCAN+rVV10, with Bader's analysis of the density", "program": "our DFT code", "known_error": "In our tests on over 100 crystals, our DFT code's and VASP's mean charges of an element differed by 0.01 e in the median, and by about 0.3 e at most, in perchlorates, where our DFT code's match a calculation with all the electrons."}, "notes": ["A Bader charge is not an oxidation state: in a salt it's usually smaller, and in an alloy it also counts how the atoms share the space.", "Our own script averages the atoms' charges, and gives any maximum of the density on a bond between two like atoms of a non-metal or metalloid to those atoms.", "Electrons between the atoms, as in an electride, count as an atom's unless the density has a maximum there.", "The values leave out spin–orbit coupling."], "caution": "The crystal's structure or ground state is in some doubt; see the notes after the results.", "structure": {"cell": {"a": 5.644, "c": 3.742}, "sites": [["Ba", "2e", 0, 0.5, 0.5], ["Rh", "1a", 0, 0, 0], ["Pt", "1c", 0.5, 0.5, 0], ["N", "1b", 0, 0, 0.5]], "relaxed_in": "r²SCAN+rVV10", "starting_structure": "a calculated one from the Alexandria database"}, "values": {"mean_charges_e": {"Ba": 1.3, "Rh": -0.06, "Pt": -1.3, "N": -1.25}, "mean_basin_volumes_Å3": {"Ba": 24.7, "Rh": 23.2, "Pt": 34.2, "N": 12.4}}, "ground_state": {"method": "r²SCAN+rVV10", "program": "our DFT code", "energy_above_hull_meV_per_atom": 68, "magnetic_order": "antiferromagnetic"}, "notes_on_the_results": {"notes": ["The remaining notes are on the crystal's structure and ground state.", "Only some starts reach its moments, and DFT often gives such a metal moments that the real one lacks, so this one's may not be real.", "The ground state's bands, in r²SCAN+rVV10, touch or overlap only slightly, and that functional can close a real gap.", "Spin–orbit coupling takes the ground state's density of states at the Fermi level from 0.07 to 0.12 per eV per atom."]}, "run_times": {"this_property": ["Our DFT code, r²SCAN+rVV10 single point with Bader charges (10 atoms, 512 k-points, spin-polarised): 34 s on 16 vCPUs (AMD EPYC)."]}}